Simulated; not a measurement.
{"formula": "NH4Fe(HCO2)Cl2", "space_group": "C2/c", "property": "Raman spectrum", "method": {"name": "harmonic modes at Γ, from force constants by displacements in r²SCAN+U+rVV10", "program": "The DFT code, with our own scripts for the modes and their symmetries", "known_error": "In our tests on 11 magnets with a gap, ten of them with a U, half of 62 measured Raman lines were met within 1.2%, and nine in ten within 3.8%."}, "notes": ["Only a few kinds of bond are examined in naming a mode's motion, so it may also stretch others.", "Scattering by magnons is left out.", "A negative frequency is an imaginary one.", "The remaining notes are on the crystal's structure and ground state.", "In our tests on oxides, the gap in r²SCAN with a U missed measured ones by 0.5 eV on average, and was about as often too wide as too narrow.", "r²SCAN+U+rVV10 can choose the wrong magnetic order, or give one to a crystal that really has none."], "caution": "Some of these results are doubtful; see the notes after them.", "values": {"lines_allowed_by_symmetry": 33, "strongest_line_cm-1": null, "strongest_line_percent_of_area": null, "strongest_line_efficiency_1e-9_per_cm_per_sr": null, "total_efficiency_1e-9_per_cm_per_sr": null, "lines": [{"frequency_cm-1": -16, "symmetry": "Bg", "kinetic_energy_and_motion": "Cl 50%, O 29%"}, {"frequency_cm-1": 106, "symmetry": "Bg", "kinetic_energy_and_motion": "N 28%, O 27%, C 18%"}, {"frequency_cm-1": 117, "symmetry": "Ag", "kinetic_energy_and_motion": "Cl 96%"}, {"frequency_cm-1": 139, "symmetry": "Ag", "kinetic_energy_and_motion": "O 75%, Cl 16%; turns HCO₂ groups"}, {"frequency_cm-1": 141, "symmetry": "Bg", "kinetic_energy_and_motion": "Cl 43%, O 25%"}, {"frequency_cm-1": 148, "symmetry": "Bg", "kinetic_energy_and_motion": "N 56%, Cl 19%, H 17%; shifts NH₄ groups"}, {"frequency_cm-1": 153, "symmetry": "Ag", "kinetic_energy_and_motion": "Cl 83%"}, {"frequency_cm-1": 182, "symmetry": "Ag", "kinetic_energy_and_motion": "N 51%, Cl 23%, H 16%; shifts NH₄ groups"}, {"frequency_cm-1": 189, "symmetry": "Bg", "kinetic_energy_and_motion": "Cl 62%, N 15%"}, {"frequency_cm-1": 195, "symmetry": "Bg", "kinetic_energy_and_motion": "Cl 63%, O 24%"}, {"frequency_cm-1": 201, "symmetry": "Ag", "kinetic_energy_and_motion": "Cl 59%, N 17%"}, {"frequency_cm-1": 227, "symmetry": "Bg", "kinetic_energy_and_motion": "Cl 38%, O 21%, N 18%"}, {"frequency_cm-1": 276, "symmetry": "Bg", "kinetic_energy_and_motion": "O 38%, H 32%, C 19%; turns HCO₂ groups"}, {"frequency_cm-1": 297, "symmetry": "Bg", "kinetic_energy_and_motion": "H 82%; turns NH₄ groups"}, {"frequency_cm-1": 299, "symmetry": "Ag", "kinetic_energy_and_motion": "H 41%, O 30%, Cl 17%"}, {"frequency_cm-1": 311, "symmetry": "Ag", "kinetic_energy_and_motion": "H 46%, O 31%"}, {"frequency_cm-1": 323, "symmetry": "Bg", "kinetic_energy_and_motion": "O 68%, H 20%; turns HCO₂ groups"}, {"frequency_cm-1": 464, "symmetry": "Bg", "kinetic_energy_and_motion": "H 88%; turns NH₄ groups"}, {"frequency_cm-1": 765, "symmetry": "Ag", "kinetic_energy_and_motion": "O 75%, C 23%; bends HCO₂ groups"}, {"frequency_cm-1": 1046, "symmetry": "Bg", "kinetic_energy_and_motion": "H 56%, C 38%; bends HCO₂ groups"}, {"frequency_cm-1": 1377, "symmetry": "Ag", "kinetic_energy_and_motion": "O 55%, C 40%; stretches C–O symmetrically"}, {"frequency_cm-1": 1424, "symmetry": "Bg", "kinetic_energy_and_motion": "H 86%; bends HCO₂ groups"}, {"frequency_cm-1": 1443, "symmetry": "Bg", "kinetic_energy_and_motion": "H 87%; bends NH₄ groups"}, {"frequency_cm-1": 1482, "symmetry": "Ag", "kinetic_energy_and_motion": "H 86%; bends NH₄ groups"}, {"frequency_cm-1": 1484, "symmetry": "Bg", "kinetic_energy_and_motion": "H 87%; bends NH₄ groups"}, {"frequency_cm-1": 1585, "symmetry": "Bg", "kinetic_energy_and_motion": "C 69%, O 23%; stretches C–O antisymmetrically"}, {"frequency_cm-1": 1697, "symmetry": "Ag", "kinetic_energy_and_motion": "H 100%; bends NH₄ groups"}, {"frequency_cm-1": 1742, "symmetry": "Ag", "kinetic_energy_and_motion": "H 100%; bends NH₄ groups"}, {"frequency_cm-1": 3055, "symmetry": "Ag", "kinetic_energy_and_motion": "H 92%; stretches C–H"}, {"frequency_cm-1": 3174, "symmetry": "Ag", "kinetic_energy_and_motion": "H 97%; stretches N–H"}, {"frequency_cm-1": 3183, "symmetry": "Bg", "kinetic_energy_and_motion": "H 91%; stretches N–H antisymmetrically"}, {"frequency_cm-1": 3357, "symmetry": "Ag", "kinetic_energy_and_motion": "H 94%; stretches N–H"}, {"frequency_cm-1": 3383, "symmetry": "Bg", "kinetic_energy_and_motion": "H 92%; stretches N–H antisymmetrically"}], "optical_modes_by_where_symmetry_allows_them": {"Raman": "15Ag + 18Bg", "infrared": "17Au + 19Bu"}}, "structure": {"cell": {"a": 7.842, "b": 11.04, "c": 6.912, "beta": 108.2}, "sites": [["N", "4e", 0, 0.3291, 0.25], ["H", "4e", 0, 0.6693, 0.25], ["H", "8f", 0.0182, 0.2757, 0.3779], ["H", "8f", 0.1089, 0.3843, 0.2675], ["Fe", "4a", 0, 0, 0], ["C", "4e", 0, 0.7686, 0.25], ["O", "8f", 0.0071, 0.1799, 0.59], ["Cl", "8f", 0.2326, 0.0466, 0.3324]], "relaxed_in": "r²SCAN+U+rVV10 (U = 2.5 eV on Fe)", "starting_structure": "a measured one from the Crystallography Open Database"}, "ground_state": {"method": "r²SCAN+U+rVV10", "program": "dft", "energy_above_hull_meV_per_atom": 47, "magnetic_order": "ferromagnetic", "kind_of_order_is_decided_in_this_method": false}, "notes_on_the_results": {"notes": ["The lines' areas aren't calculated. The DFT code gives a magnet's only in a GGA, and in PBEsol without a U this one has no gap, or almost none.", "The lowest frequency is too near zero to tell whether the crystal would distort, since for such a vibration a real one under 35 cm⁻¹ can't be told from an imaginary one.", "Its harmonic spectrum, by frozen waves, leaves it unsettled whether any mode is imaginary. The lowest came out at 16i cm⁻¹ at Γ.", "The remaining notes are on the crystal's structure and ground state.", "The magnetic order is undecided, since the lowest states are too close to rank with confidence."]}, "run_times": {"this_property": ["r²SCAN+U+rVV10 finite-difference Γ-point phonons with their ground state (24 atoms, 36 k-points, spin-polarised): 34 min on 16 vCPUs (AMD EPYC).", "PBEsol single point (24 atoms, 36 k-points, spin-polarised): 29 s on 4 vCPUs (Intel Xeon).", "Together these used 9.0 vCPU-hours."]}}